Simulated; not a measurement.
{"formula": "Sc3NiIr2Al3", "space_group": "P-62m", "property": "relaxed structure and formation energy", "method": {"name": "r²SCAN", "program": "dft", "known_error": "On alloys and other crystals with few anions or none in our tests, it missed measured formation enthalpies by 0.05 eV per atom and volumes by 1.5% on average. Its competing phases and elements may have used any of our builds. Put on one zero, their energies agreed within 0.13 meV per atom in nine of ten, but about one magnetic run in fifty ended in another state."}, "notes": ["A learned potential took the relaxation's first steps, and DFT finished it. No distortion of lower symmetry was looked for, except any that an order of spins or orbitals brings, so the crystal may be unstable against one.", "The values with spin–orbit coupling rest on a further run, with no atom moved. All the others leave it out.", "The hull is built from a list of measured and predicted phases of these elements, in the same method. Most of those were relaxed by a learned potential and then loosely by DFT, which in a few left the potential's cell as it was.", "In our tests the cohesive energies of 22 transition metals missed by 0.4 eV per atom on average, and a compound carries its elements' errors in proportion.", "The states at the Fermi level are averaged over about 0.1 eV.", "The formation energy is relative to hcp Sc (ferromagnetic in r²SCAN, unlike the real metal; the moments lower that metal by about 40 meV per Sc atom), ferromagnetic fcc Ni, fcc Ir and fcc Al.", "Our list of phases has no other structure of this formula, so none was compared."], "structure": {"cell": {"a": 6.773, "c": 3.735}, "sites": [["Sc", "3f", 0.4078, 0, 0], ["Ni", "1a", 0, 0, 0], ["Ir", "2d", "1/3", "2/3", 0.5], ["Al", "3g", 0.7588, 0, 0.5]], "relaxed_in": "r²SCAN", "before_relaxation": {"source": "a calculated one from the Open Quantum Materials Database", "space_group": "P-62m", "cell": {"a": 6.86, "c": 3.708}, "sites": [["Sc", "3f", 0.4074, 0, 0], ["Ni", "1a", 0, 0, 0], ["Ir", "2d", "1/3", "2/3", 0.5], ["Al", "3g", 0.7563, 0, 0.5]]}}, "values": {"formation_energy_eV_per_atom": -0.885, "energy_above_hull_meV_per_atom": 64, "cohesive_energy_eV_per_atom": 5.52, "band_gap_eV": 0.0, "states_at_fermi_level_per_eV_per_atom": 0.58, "unenhanced_sommerfeld_coefficient_mJ_per_K2_per_mol_of_atoms": 1.38, "density_g_per_cm3": 7.37, "volume_Å3_per_atom": 16.49, "magnetic_order": "none", "formation_energy_with_spin_orbit_eV_per_atom": -0.876, "band_gap_with_spin_orbit_eV": 0.0, "states_at_fermi_level_with_spin_orbit_per_eV_per_atom": 0.59, "dimensions_of_bonding": 3, "is_polar": false, "nearest_neighbours_Å": {"Ni–Al": 2.48, "Ir–Al": 2.63, "Sc–Ni": 2.76}, "neighbours": {"Sc": "1 Ni at 2.76 Å, 4 Ir at 2.78 Å, 6 Al (2 at 3.02 and 4 at 3.05 Å) and 4 Sc at 3.56 Å", "Ni": "6 Al at 2.48 Å and 3 Sc at 2.76 Å", "Ir": "3 Al at 2.63 Å and 6 Sc at 2.78 Å", "Al": "2 Ni at 2.48 Å, 2 Ir at 2.63 Å, 2 Al at 2.83 Å and 6 Sc (2 at 3.02 and 4 at 3.05 Å)"}, "shortest_distances_of_other_pairs_Å": {"Ni–Ni": 3.74, "Ir–Ir": 3.74}, "lowest_mixture_of_other_formulas": [{"formula": "Sc6Ir5Al7", "space_group": "P6_3/mcm", "share_of_atoms": 0.762, "formation_energy_eV_per_atom": -1.045, "structure_is_from": "OQMD"}, {"formula": "Sc2Ni3Al", "space_group": "P6_3/mmc", "share_of_atoms": 0.159, "formation_energy_eV_per_atom": -0.597, "structure_is_from": "OQMD"}, {"formula": "Sc3Ni6Al2", "space_group": "Im-3m", "share_of_atoms": 0.058, "formation_energy_eV_per_atom": -0.59, "structure_is_by_analogy": true}, {"formula": "ScIr", "space_group": "Pm-3m", "share_of_atoms": 0.021, "formation_energy_eV_per_atom": -1.122, "structure_is_from": "the Materials Project"}], "energy_above_that_mixture_meV_per_atom": 64}, "notes_on_the_results": {"notes": ["No lower state came from starting with parallel or opposed spins."]}, "run_times": {"relaxation_and_ground_state": ["The learned potential PET-OMat, first guess at the structure, which DFT may not use (9 atoms): 10 s on 4 vCPUs (AMD EPYC).", "r²SCAN single point, 9 runs: from 9 s (9 atoms, 250 k-points, light settings) to 32 s (18 atoms, 5×5×5 k-mesh, spin-polarised, light settings) on 4 vCPUs (Intel Xeon), summing to 2.7 min.", "r²SCAN single point, 3 runs (18 atoms, 180 k-points, spin-polarised, light settings): 23 to 25 s each on 16 vCPUs (AMD EPYC), summing to 72 s.", "r²SCAN relaxation (9 atoms, 360 k-points, 10 steps): 48 s on 4 vCPUs (AMD EPYC).", "r²SCAN relaxation (9 atoms, 896 k-points, 9 steps): 28 s on 16 vCPUs (AMD EPYC).", "r²SCAN single point with band energies (9 atoms, 396 k-points, bands at 148 k-points): 5 s on 16 vCPUs (AMD EPYC).", "r²SCAN single point with density of states (9 atoms, 200 k-points, 1,600-point k-mesh for the density of states): 17 s on 4 vCPUs (Intel Xeon).", "r²SCAN+SOC single point with density of states (9 atoms, 200 k-points, 1,600-point k-mesh for the density of states): 23 s on 16 vCPUs (AMD EPYC).", "Together these used 50 vCPU-minutes."]}}